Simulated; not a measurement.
{"material": "amorphous SiO₂/largely crystalline HfO₂ with an oxide layer of 50% Ta and 50% Y, at 3.6×10¹⁴ cations/cm²", "family": "thinner and thicker dipole layers between amorphous silica and largely crystalline hafnia", "design": {"dopant": "Y", "codopant": "Ta", "share": 50, "cations": 4}, "added_cations_1e14_per_cm2": {"Ta": 1.81, "Y": 1.81}, "method": "Learned potentials made this structure. NEP89 quenched the two films, and PET-MAD relaxed them, and then, with every mass set to 25 u, melted the middle of the stack at 5000 K, held it at 3200 K for 4.5 ps, cooled it to 1400 K in 9 ps and then to 100 K, and relaxed it. r²SCAN at 500 eV (PAW, Γ point, dipole correction) then relaxed it for up to 12 steps, towards 0.12 eV/Å. Atoms tagged 0 stayed where the potentials put them, and those tagged 2 moved as one body. The undoped stacks' and crystalline oxides' values were calculated beforehand in the DFT code, with the same PAW files. A threshold shift is the vacuum step of a blank, which is the same stack with a layer of HfO₂, less this stack's. The blank's layer has as many cations as this one. What HSE06 adds to the blank is taken from a blank with eight. No cell was tested for whether bonds still join the silica to the hafnia.", "check_against_measurements": "At this dose the method failed its check. With La, Al and Y, mean shifts from the blank were 0.165 V off, where predicting no shift gives 0.166, though the three came out in the measured order. From the stack with no layer, which wasn't the check's zero, they were 0.05 V off. The measured values were interpolated or scaled from other doses, and the other elements and quantities are unchecked at this one. Measured with Ta alone, in other stacks: about +0.1 V from a cap of unknown dose (Sato et al., VLSI Symposium 2008). Measured with Y alone, in other stacks: −0.14 V for 0.1 nm of its oxide, and −0.22 V for 0.7 nm (Zheng et al., IEEE Transactions on Electron Devices, 2022).", "limits": "There is no silicon channel, gate metal or fixed charge, and the layer was put at the interface by hand. The potentials have no explicit long-range electrostatics. PET-MAD's energies favour large dipoles more than r²SCAN's do, so it probably exaggerates differences between layers. The slab's free faces can set its gap. The melt's height is fixed by an assumed volume for each oxide, which the added thickness mostly repeats.", "note": "This is one small glass. Its step scatters from glass to glass by 0.6 to 1.2 V, depending on the layer, so only the mean of many is a prediction. A state's shares are as the DFT code divides it among the atoms, and another division would give other shares.", "zero_of_the_shifts": "The blank only adds HfO₂ to HfO₂, which should shift nothing, yet its vacuum step lies 0.21 ± 0.05 V from that of the stack with no layer, for an unknown cause. So the zero of these shifts is unsure by about that much, and those from the blank were mostly more negative than the measured ones. This layer's mean shift is negative from the blank and positive from the stack with no layer, so the calculation doesn't show which way it moves a threshold.", "threshold_shift_of_all_cells_V": {"mean": -0.13, "standard_error": 0.082, "cells": 127, "mean_from_the_stack_with_no_layer": 0.084}, "r2SCAN": {"vacuum_step_hafnia_less_silica_eV": -2.458, "slab_gap_eV": 3.301, "highest_filled_state_shares": {"O": 0.94, "Si": 0.04, "Hf": 0.0, "Y": 0.01, "Ta": 0.0}, "lowest_empty_state_shares": {"O": 0.39, "Si": 0.0, "Hf": 0.61, "Y": 0.0, "Ta": 0.0}, "threshold_shift_V": 1.269, "largest_force_left_eV_per_angstrom": 0.101, "dopants": {"Ta": {"effective_coordination_number": 4.45, "oxygen_bond_angstrom": 1.904, "share_of_its_oxygens_on_Si": 0.6, "share_of_its_oxygens_on_Hf": 0.3}, "Y": {"effective_coordination_number": 4.69, "oxygen_bond_angstrom": 2.22, "share_of_its_oxygens_on_Si": 0.44, "share_of_its_oxygens_on_Hf": 0.67}}, "Si_O_Si_bridges": 40, "oxygens_on_one_Si": 17, "O_O_bonds": 0}, "structure_from_the_learned_potentials": {"cell_angstrom": [10.5, 10.5, 28.0], "elements": "O O Si O O O O O O O Si O O O Si Si O O Si Si O O Si Si O O Si O Si Si O Si Si Si Si Si O Si Si O Si O Si O O O O O Si O O O O O O Si O O O O O O O Si O O Si O O O O O O Hf Hf Hf O O O Hf O O O O O Hf O O O Hf Hf Hf O O O Hf O O O O O Hf O O O O O O O Hf O O O O Hf O Hf O O Hf Hf O O O Hf O O O O O Hf O Hf Hf Hf Hf O Hf O O O Hf O Hf O O Y O Y Ta O O O O O Ta", "tags": "101000101101001011110110100000111000111111111010111100001000001000010111221122212111221111121222212112122121221211111212211122222221111211122221111111111111", "positions_angstrom": [[8.384, 8.527, 10.041], [10.096, 2.97, 6.039], [1.052, 9.389, 11.07], [10.276, 7.886, 8.163], [8.275, 9.634, 7.519], [0.673, 5.413, 7.281], [7.866, 3.454, 10.362], [6.567, 9.819, 5.374], [1.173, 6.203, 9.667], [0.684, 0.071, 12.095], [7.968, 6.648, 6.388], [4.27, 4.901, 12.719], [10.433, 0.871, 7.584], [6.603, 4.826, 8.38], [5.251, 5.96, 12.142], [10.237, 1.318, 6.029], [5.012, 5.702, 17.244], [10.343, 1.528, 17.11], [6.034, 9.766, 15.887], [1.494, 4.985, 10.704], [8.426, 7.992, 5.532], [3.619, 1.867, 11.082], [8.5, 3.91, 17.682], [3.906, 7.888, 7.938], [4.66, 7.442, 11.791], [9.047, 0.356, 5.405], [1.273, 0.52, 8.415], [5.052, 3.951, 6.559], [8.095, 9.594, 5.906], [8.754, 8.41, 8.471], [6.102, 5.512, 10.859], [4.06, 8.726, 11.032], [3.158, 2.59, 9.727], [2.573, 0.771, 5.875], [4.541, 2.48, 7.01], [5.128, 10.182, 6.04], [2.494, 8.793, 11.392], [1.309, 0.393, 13.55], [8.936, 8.075, 11.516], [8.692, 6.764, 12.515], [7.174, 4.898, 9.876], [4.713, 10.09, 11.661], [4.125, 0.983, 12.332], [2.708, 4.108, 10.032], [1.715, 5.573, 12.13], [2.347, 10.496, 7.311], [6.745, 3.628, 14.881], [4.578, 6.407, 7.79], [9.338, 4.1, 9.96], [0.161, 3.985, 10.834], [8.671, 5.621, 9.926], [1.133, 9.782, 14.709], [7.896, 7.128, 7.957], [5.435, 1.147, 6.721], [3.135, 2.264, 6.214], [9.962, 4.317, 7.002], [8.052, 9.076, 12.514], [4.354, 2.448, 8.616], [2.32, 7.533, 7.7], [6.473, 6.124, 6.031], [8.878, 5.3, 6.278], [1.109, 0.936, 5.194], [4.182, 8.521, 9.422], [0.96, 6.769, 8.175], [9.624, 3.639, 8.448], [4.681, 8.892, 6.925], [5.628, 5.337, 7.182], [1.848, 1.837, 9.134], [3.78, 10.468, 5.116], [0.012, 8.215, 11.373], [0.512, 1.684, 14.061], [0.951, 9.927, 9.551], [5.792, 5.692, 20.874], [7.046, 2.19, 22.455], [6.246, 5.69, 18.802], [6.086, 2.176, 18.77], [8.515, 5.694, 21.06], [5.792, 2.19, 20.873], [5.754, 0.441, 22.83], [3.764, 7.324, 17.263], [5.753, 7.447, 22.83], [10.434, 6.462, 16.846], [1.901, 3.901, 19.079], [7.187, 7.6, 18.736], [0.5, 3.942, 22.822], [9.631, 7.442, 21.348], [0.649, 6.999, 14.247], [10.064, 7.385, 19.187], [5.93, 0.812, 15.641], [1.136, 8.121, 15.703], [8.709, 0.466, 17.566], [7.049, 9.189, 22.455], [7.258, 3.92, 19.013], [3.267, 2.193, 21.07], [5.795, 9.187, 20.872], [9.629, 3.942, 21.347], [0.5, 0.442, 22.822], [7.438, 9.457, 16.757], [8.516, 9.191, 21.062], [7.863, 2.33, 17.454], [3.026, 7.426, 15.4], [4.379, 7.445, 21.36], [2.034, 8.334, 17.701], [8.196, 7.44, 22.878], [2.941, 3.942, 22.882], [4.609, 7.553, 19.199], [5.753, 3.944, 22.83], [2.077, 2.625, 16.973], [8.194, 3.942, 22.874], [1.791, 9.191, 22.455], [9.823, 3.99, 18.809], [0.499, 7.442, 22.822], [6.038, 8.894, 14.545], [9.854, 0.409, 19.255], [3.534, 3.985, 17.505], [7.233, 0.38, 18.942], [1.0, 2.091, 18.74], [0.542, 5.686, 20.866], [7.958, 5.527, 17.482], [1.793, 5.69, 22.454], [7.048, 5.692, 22.455], [4.966, 9.079, 16.957], [4.767, 0.473, 19.252], [8.355, 7.325, 15.276], [9.63, 0.443, 21.349], [3.264, 9.195, 21.069], [2.94, 0.443, 22.884], [3.265, 5.694, 21.068], [0.539, 2.19, 20.868], [8.196, 0.441, 22.877], [4.38, 0.443, 21.361], [5.055, 2.612, 17.124], [8.721, 7.488, 17.37], [0.785, 9.361, 18.835], [5.893, 9.331, 18.841], [4.381, 3.945, 21.358], [1.96, 0.421, 18.934], [0.569, 2.776, 15.642], [0.987, 4.41, 14.688], [0.541, 9.187, 20.867], [8.512, 2.191, 21.061], [1.793, 2.192, 22.454], [2.939, 7.442, 22.883], [0.725, 5.585, 18.647], [5.097, 1.859, 13.277], [9.422, 3.896, 16.234], [2.673, 5.573, 13.986], [3.831, 3.93, 15.371], [9.686, 5.552, 14.507], [7.36, 7.787, 13.746], [6.268, 6.349, 13.392], [2.44, 5.774, 17.59], [9.992, 9.198, 17.182], [4.704, 3.955, 19.245], [2.897, 0.628, 13.344], [5.3, 2.668, 15.039]]}, "structure_after_r2SCAN": {"cell_angstrom": [10.5, 10.5, 28.0], "elements": "O O Si O O O O O O O Si O O O Si Si O O Si Si O O Si Si O O Si O Si Si O Si Si Si Si Si O Si Si O Si O Si O O O O O Si O O O O O O Si O O O O O O O Si O O Si O O O O O O Hf Hf Hf O O O Hf O O O O O Hf O O O Hf Hf Hf O O O Hf O O O O O Hf O O O O O O O Hf O O O O Hf O Hf O O Hf Hf O O O Hf O O O O O Hf O Hf Hf Hf Hf O Hf O O O Hf O Hf O O Y O Y Ta O O O O O Ta", "tags": "101000101101001011110110100000111000111111111010111100001000001000010111221122212111221111121222212112122121221211111212211122222221111211122221111111111111", "positions_angstrom": [[8.423, 8.562, 10.045], [10.096, 2.97, 6.039], [1.132, 9.458, 11.082], [10.276, 7.886, 8.163], [8.275, 9.634, 7.519], [0.673, 5.413, 7.281], [7.871, 3.539, 10.393], [6.567, 9.819, 5.374], [1.151, 6.233, 9.676], [0.777, 0.186, 12.062], [7.968, 6.648, 6.388], [4.364, 5.092, 12.638], [10.433, 0.871, 7.584], [6.603, 4.826, 8.38], [5.385, 6.147, 12.123], [10.237, 1.318, 6.029], [5.143, 5.981, 17.168], [10.451, 1.775, 17.037], [6.164, 10.01, 15.827], [1.494, 5.008, 10.682], [8.426, 7.992, 5.532], [3.615, 2.023, 11.102], [8.626, 4.176, 17.618], [3.906, 7.888, 7.938], [4.826, 7.654, 11.816], [9.047, 0.356, 5.405], [1.273, 0.52, 8.415], [5.052, 3.951, 6.559], [8.095, 9.594, 5.906], [8.754, 8.41, 8.471], [6.221, 5.729, 10.825], [4.127, 8.858, 11.006], [3.144, 2.633, 9.696], [2.573, 0.771, 5.875], [4.541, 2.48, 7.01], [5.128, 10.182, 6.04], [2.574, 8.868, 11.436], [1.39, 0.573, 13.506], [9.017, 8.18, 11.509], [8.73, 6.873, 12.494], [7.22, 4.981, 9.852], [4.758, 10.258, 11.582], [4.189, 1.13, 12.304], [2.69, 4.158, 9.958], [1.726, 5.602, 12.109], [2.347, 10.496, 7.311], [6.857, 3.837, 14.794], [4.578, 6.407, 7.79], [9.354, 4.125, 9.952], [0.172, 4.002, 10.836], [8.736, 5.661, 9.872], [1.172, 9.998, 14.69], [7.896, 7.128, 7.957], [5.435, 1.147, 6.721], [3.135, 2.264, 6.214], [9.962, 4.317, 7.002], [8.194, 9.218, 12.515], [4.354, 2.448, 8.616], [2.32, 7.533, 7.7], [6.473, 6.124, 6.031], [8.878, 5.3, 6.278], [1.109, 0.936, 5.194], [4.191, 8.558, 9.413], [0.96, 6.769, 8.175], [9.624, 3.639, 8.448], [4.681, 8.892, 6.925], [5.628, 5.337, 7.182], [1.846, 1.836, 9.145], [3.78, 10.468, 5.116], [0.093, 8.291, 11.406], [0.628, 1.906, 13.976], [1.002, 9.914, 9.546], [5.939, 5.978, 20.808], [7.193, 2.476, 22.389], [6.367, 5.955, 18.73], [6.218, 2.446, 18.701], [8.662, 5.98, 20.994], [5.939, 2.477, 20.807], [5.901, 0.727, 22.764], [3.888, 7.595, 17.184], [5.9, 7.733, 22.763], [10.578, 6.722, 16.814], [2.028, 4.159, 19.012], [7.316, 7.861, 18.688], [0.647, 4.229, 22.755], [9.778, 7.728, 21.282], [0.735, 7.224, 14.188], [10.185, 7.665, 19.136], [6.097, 1.062, 15.613], [1.234, 8.322, 15.652], [8.818, 0.728, 17.496], [7.196, 9.475, 22.389], [7.392, 4.19, 18.964], [3.414, 2.479, 21.003], [5.942, 9.473, 20.805], [9.776, 4.228, 21.281], [0.647, 0.728, 22.756], [7.551, 9.689, 16.712], [8.663, 9.477, 20.995], [7.985, 2.598, 17.404], [3.127, 7.654, 15.341], [4.526, 7.731, 21.293], [2.161, 8.581, 17.667], [8.343, 7.726, 22.812], [3.088, 4.228, 22.815], [4.743, 7.834, 19.134], [5.9, 4.231, 22.764], [2.174, 2.903, 16.892], [8.341, 4.228, 22.807], [1.938, 9.477, 22.389], [9.953, 4.257, 18.741], [0.646, 7.728, 22.756], [6.144, 9.13, 14.493], [9.974, 0.692, 19.188], [3.657, 4.249, 17.419], [7.363, 0.642, 18.883], [1.113, 2.358, 18.66], [0.69, 5.972, 20.799], [8.078, 5.786, 17.427], [1.94, 5.976, 22.388], [7.195, 5.978, 22.388], [5.077, 9.351, 16.892], [4.905, 0.747, 19.189], [8.476, 7.537, 15.238], [9.777, 0.729, 21.283], [3.411, 9.481, 21.003], [3.087, 0.729, 22.818], [3.412, 5.98, 21.002], [0.686, 2.476, 20.801], [8.343, 0.727, 22.81], [4.528, 0.729, 21.294], [5.171, 2.868, 17.06], [8.847, 7.737, 17.326], [0.903, 9.63, 18.762], [6.019, 9.594, 18.771], [4.528, 4.231, 21.292], [2.073, 0.695, 18.859], [0.674, 3.002, 15.564], [1.109, 4.642, 14.653], [0.688, 9.474, 20.801], [8.66, 2.477, 20.995], [1.94, 2.478, 22.387], [3.086, 7.728, 22.816], [0.863, 5.848, 18.582], [5.175, 2.014, 13.236], [9.532, 4.152, 16.166], [2.781, 5.792, 13.9], [3.954, 4.172, 15.306], [9.798, 5.739, 14.378], [7.438, 7.962, 13.734], [6.356, 6.502, 13.421], [2.584, 6.045, 17.552], [10.105, 9.453, 17.126], [4.838, 4.24, 19.175], [2.99, 0.758, 13.344], [5.416, 2.886, 14.965]]}, "run_times": ["melt and quench of 2 cells with the learned potential PET-MAD, 64 runs (156 atoms): 2,221 to 5,518 s each on 4 vCPUs (AMD EPYC, Intel Xeon).", "r²SCAN relaxation, 127 runs (156 atoms): 96 to 543 s each on 16 vCPUs (AMD EPYC, Intel Xeon).", "HSE06 single point, 4 runs (156 atoms): 345 to 803 s each on 16 vCPUs (AMD EPYC, Intel Xeon)."]}